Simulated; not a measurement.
{"formula": "Pd3Cu4Au", "space_group": "P4/mmm", "property": "relaxed structure and formation energy", "method": {"name": "r²SCAN", "program": "dft", "known_error": "On alloys and other crystals with few anions or none in our tests, it missed measured formation enthalpies by 0.05 eV per atom and volumes by 1.5% on average. Its competing phases and elements may have used any of our builds. Put on one zero, their energies agreed within 0.13 meV per atom in nine of ten, but about one magnetic run in fifty ended in another state."}, "notes": ["A learned potential took the relaxation's first steps, and DFT finished it. No distortion of lower symmetry was looked for, except any that an order of spins or orbitals brings, so the crystal may be unstable against one.", "The values with spin–orbit coupling rest on a further run, with no atom moved. All the others leave it out.", "The hull is built from a list of measured and predicted phases of these elements, in the same method. Most of those were relaxed by a learned potential and then loosely by DFT, which in a few left the potential's cell as it was.", "In our tests the cohesive energies of 22 transition metals missed by 0.4 eV per atom on average, and a compound carries its elements' errors in proportion.", "The states at the Fermi level are averaged over about 0.1 eV.", "A label such as Pd1 counts that element's sites, in the structure's order.", "The formation energy is relative to fcc Pd (ferromagnetic in r²SCAN, unlike the real metal; the moments lower that metal by about 10 meV per Pd atom), fcc Cu and fcc Au.", "Our list of phases has no other structure of this formula, so none was compared."], "values": {"formation_energy_eV_per_atom": -0.125, "energy_above_hull_meV_per_atom": 14, "cohesive_energy_eV_per_atom": 4.04, "band_gap_eV": 0.0, "states_at_fermi_level_per_eV_per_atom": 0.25, "unenhanced_sommerfeld_coefficient_mJ_per_K2_per_mol_of_atoms": 0.59, "density_g_per_cm3": 11.83, "volume_Å3_per_atom": 13.52, "magnetic_order": "none", "formation_energy_with_spin_orbit_eV_per_atom": -0.127, "band_gap_with_spin_orbit_eV": 0.0, "states_at_fermi_level_with_spin_orbit_per_eV_per_atom": 0.26, "dimensions_of_bonding": 3, "is_polar": false, "nearest_neighbours_Å": {"Pd–Cu": 2.58, "Cu–Au": 2.65}, "neighbours": {"Pd1": "8 Cu at 2.58 Å and 6 Pd (2 at 2.92 and 4 at 3.02 Å)", "Pd2": "8 Cu (4 at 2.58 and 4 at 2.59 Å), 5 Pd (1 at 2.92 and 4 at 3.02 Å) and 1 Au at 3.00 Å", "Cu1": "8 Pd (4 at 2.58 and 4 at 2.59 Å) and 6 Cu (1 at 2.90, 1 at 2.91 and 4 at 3.02 Å)", "Cu2": "4 Pd at 2.58 Å, 4 Au at 2.65 Å and 5 Cu (1 at 2.91 and 4 at 3.02 Å)", "Au": "8 Cu at 2.65 Å, 2 Pd at 3.00 Å and 4 Au at 3.02 Å"}, "lowest_mixture_of_other_formulas": [{"formula": "Pd5Cu6Au", "space_group": "Cmmm", "share_of_atoms": 0.75, "formation_energy_eV_per_atom": -0.139, "structure_is_from": "OQMD"}, {"formula": "PdCu2Au", "space_group": "I4/mmm", "share_of_atoms": 0.25, "formation_energy_eV_per_atom": -0.14, "structure_is_from": "OQMD"}], "energy_above_that_mixture_meV_per_atom": 14}, "structure": {"cell": {"a": 3.023, "c": 11.834}, "sites": [["Pd", "1a", 0, 0, 0], ["Pd", "2g", 0, 0, 0.2464], ["Cu", "2h", 0.5, 0.5, 0.1225], ["Cu", "2h", 0.5, 0.5, 0.368], ["Au", "1b", 0, 0, 0.5]], "relaxed_in": "r²SCAN", "before_relaxation": {"source": "a calculated one from the Alexandria database", "space_group": "P4/mmm", "cell": {"a": 3.083, "c": 11.836}, "sites": [["Pd", "1a", 0, 0, 0], ["Pd", "2g", 0, 0, 0.2468], ["Cu", "2h", 0.5, 0.5, 0.1229], ["Cu", "2h", 0.5, 0.5, 0.3684], ["Au", "1b", 0, 0, 0.5]]}}, "notes_on_the_results": {"notes": ["The relaxed crystal is itself among the listed phases, one from Alexandria.", "No lower state came from starting with parallel spins."]}, "run_times": {"relaxation_and_ground_state": ["The learned potential PET-MAD, first guess at the structure, which DFT may not use (8 atoms): 12 s on 4 vCPUs (AMD EPYC).", "r²SCAN single point, 5 runs (8 atoms): from 10 s (288 k-points, light settings) to 18 s (768 k-points) on 4 vCPUs (AMD EPYC), summing to 68 s.", "r²SCAN relaxation (8 atoms, 324 k-points, 6 steps): 20 s on 4 vCPUs (AMD EPYC).", "r²SCAN relaxation (8 atoms, 768 k-points, 4 steps): 13 s on 16 vCPUs (AMD EPYC).", "r²SCAN single point with band energies (8 atoms, 392 k-points, bands at 196 k-points): 29 s on 4 vCPUs (AMD EPYC).", "r²SCAN single point with density of states (8 atoms, 200 k-points, 1,600-point k-mesh for the density of states): 18 s on 4 vCPUs (AMD EPYC).", "r²SCAN+SOC single point with density of states (8 atoms, 200 k-points, 1,600-point k-mesh for the density of states): 20 s on 16 vCPUs (AMD EPYC).", "Together these used 19 vCPU-minutes."]}}